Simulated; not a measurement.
{"formula": "C24H28B2N4Ni", "space_group": "P-1", "property": "effective masses", "method": {"name": "r²SCAN+rVV10 without spin–orbit coupling or phonons, as the bare bands' conductivity masses, averaged over each edge's carriers at 300 K", "program": "The DFT code and BoltzTraP2 26.3.1"}, "notes": ["A carrier's mass is the harmonic mean over directions.", "The distance to the next band is the least at one k-point, among the states within 0.1 eV of the edge.", "A density-of-states mass gives the effective density of states at 300 K, and can lie under the conductivity mass where a band isn't parabolic.", "Values are capped at 50 mₑ. A heavier mass is only rough, and the interpolation's noise can make it far too light.", "Coordinates of k are in the reciprocal axes of the conventional cell.", "The remaining notes are on the crystal's structure and ground state.", "In a crystal of molecules, the gap in r²SCAN+rVV10 was typically 35 to 45% narrower than by G₀W₀ in our tests."], "caution": "Some of these results are doubtful; see the notes after them.", "structure": {"cell": {"a": 7.461, "b": 8.663, "c": 9.251, "alpha": 115.77, "beta": 96.73, "gamma": 94.29}, "sites": [["N", "2i", 0.104, 0.1269, 0.2212], ["N", "2i", 0.2056, 0.8828, 0.9624], ["H", "2i", 0.0821, 0.3981, 0.9324], ["H", "2i", 0.0672, 0.3599, 0.2179], ["H", "2i", 0.1343, 0.2109, 0.9499], ["H", "2i", 0.1465, 0.2248, 0.7674], ["H", "2i", 0.1604, 0.7654, 0.4183], ["H", "2i", 0.2131, 0.5395, 0.5055], ["H", "2i", 0.2332, 0.6064, 0.2491], ["H", "2i", 0.2451, 0.9437, 0.7746], ["H", "2i", 0.2855, 0.0664, 0.5362], ["H", "2i", 0.3215, 0.388, 0.6704], ["H", "2i", 0.3802, 0.7997, 0.3756], ["H", "2i", 0.3921, 0.3756, 0.1319], ["H", "2i", 0.4463, 0.6463, 0.0944], ["H", "2i", 0.5075, 0.7804, 0.7049], ["Ni", "1a", 0, 0, 0], ["B", "2i", 0.1474, 0.8292, 0.2055], ["C", "2i", 0.0672, 0.2564, 0.8663], ["C", "2i", 0.12, 0.3008, 0.2929], ["C", "2i", 0.1627, 0.0387, 0.3041], ["C", "2i", 0.1999, 0.3998, 0.4535], ["C", "2i", 0.2398, 0.1354, 0.4683], ["C", "2i", 0.2376, 0.7467, 0.3192], ["C", "2i", 0.2567, 0.8039, 0.0562], ["C", "2i", 0.2601, 0.3147, 0.5433], ["C", "2i", 0.2944, 0.8748, 0.8414], ["C", "2i", 0.4039, 0.71, 0.0206], ["C", "2i", 0.4399, 0.7837, 0.8034], ["C", "2i", 0.4947, 0.6982, 0.8946]], "relaxed_in": "r²SCAN+rVV10", "starting_structure": "a measured one from the Crystallography Open Database"}, "values": {"electron_mass_mₑ": 4.1, "electron_masses_by_direction_mₑ": {"at 18° from [011]": 2.5, "at 10° from the normal to the bc plane": 4.3, "at 15° from b": 12}, "electron_density_of_states_mass_mₑ": 3.9, "effective_density_of_conduction_states_at_300_K_per_cm3": 1.9e+20, "conduction_bottom_at": "zone-boundary point k = (0.5, 0, −0.5)", "distance_to_the_next_conduction_band_eV": 0.08, "hole_mass_mₑ": "over 50", "hole_masses_by_direction_mₑ": {"at 2° from a": "over 50", "at 12° from c": "over 50", "at 8° from the normal to the ac plane": "over 50"}, "hole_density_of_states_mass_mₑ": 24, "effective_density_of_valence_states_at_300_K_per_cm3": 2.9e+21, "valence_top_at": "Γ", "distance_to_the_next_valence_band_eV": 0.7}, "ground_state": {"method": "r²SCAN+rVV10", "program": "dft", "energy_above_hull_meV_per_atom": 212, "magnetic_order": "none"}, "notes_on_the_results": {"notes": ["Holes, whose edge lies at Γ: 280 mₑ at 2° from a, 2900 at 12° from c and 4600 at 8° from the normal to the ac plane, with a harmonic mean of 720. Their density-of-states mass, with all bands and valleys, is 23.6 mₑ. At the edge's own wavevector, the next band lies 0.72 eV lower. Among the states within 0.1 eV of the edge, that vertical distance falls to about 0.70 eV.", "The gap of these bands, 2.28 eV, is well under HSE06's with spin–orbit coupling, 4.09, so their edges may be other states than the real ones, or have other shapes.", "The remaining notes are on the crystal's structure and ground state.", "Its volume ends 7% smaller than in the measured structure from which it began. The calculation leaves out thermal and zero-point expansion."], "on_the_method": {"known_error": "We have no test on crystals of molecules or on bands as narrow as its electrons' and holes', whose masses depend strongly on the functional, and whose real carriers often hop as small polarons."}}, "run_times": {"this_property": ["r²SCAN+rVV10 single point with band energies, 4 runs (59 atoms, 3×3×3 k-mesh): from 19 s (bands at 61 k-points) to 46 s (bands at 320 k-points) on 16 vCPUs, summing to 2.4 min.", "BoltzTraP2, band interpolation and Boltzmann transport (59 atoms, 5 bands, 321 irreducible k-points): 3 s on 4 vCPUs (Intel Xeon).", "Together these used 39 vCPU-minutes."]}}